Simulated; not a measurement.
{"formula": "HfAuIn2", "space_group": "P4/mmm", "property": "orbital make-up of the electronic states", "method": {"name": "r²SCAN, with Löwdin's projections of the states", "program": "our DFT code", "known_error": "In our tests on 61 crystals, our DFT code and VASP agreed within 0.05 eV on a centre and 1 point on a share nine times in ten, but another choice of orbitals often changes a share by 10 to 60% of itself, and typically moves a centre by 0.1 eV, or by 0.3 for an early metal's d and 0.7 for a metal's p."}, "notes": ["Our DFT code projects the states on free atoms' orbitals, made orthogonal by Löwdin's method, and our own script averages over energy, so counts and shares are approximate.", "A shell's centre is the mean energy of the middle 80% of its filled states, over all its element's atoms, and its marks are the means around their 10% and 90% points. Its count includes its share of the bonds, so a formally empty shell has one too.", "Energies are from the Fermi level, and states are counted down to −12 eV, or −17 for Hf 5d, In 5s and In 5p. A shell may have gaps between its marks, so its centre is a mean and needn't be a level. Weight in a distant band can pull a mark far out, and the centre too.", "Densities of states are of both spins, and are converged to about 5%, except beside narrow peaks and in dips. Those at the Fermi level are averaged over about 0.1 eV, so beside a steep edge they take in its tail.", "The rest of the states lies in shells that aren't named, such as most elements' outer s, or in no orbital, as between the atoms. Most metals' empty p shells aren't projected on, so their neighbours' counts and shares take in part of that weight.", "These states are calculated without spin–orbit coupling, which would split Au 5d, Hf 5d and In 5p."], "values": {"filled_shells": {"Hf 5d": {"electrons_per_atom": 3.3, "centre_eV": -2.23, "lower_mark_eV": -6.3, "upper_mark_eV": -0.3}, "Au 5d": {"electrons_per_atom": 9.6, "centre_eV": -4.96, "lower_mark_eV": -5.9, "upper_mark_eV": -3.3}, "In 5s": {"electrons_per_atom": 1.1, "centre_eV": -6.19, "lower_mark_eV": -9.2, "upper_mark_eV": -2.1}, "In 5p": {"electrons_per_atom": 2.2, "centre_eV": -3.76, "lower_mark_eV": -7.8, "upper_mark_eV": -0.9}}, "states_at_the_fermi_level_per_eV_per_atom": 0.37, "mean_states_per_eV_per_atom_in_ranges_from_the_fermi_level": {"−1.5 to 0 eV": 0.51, "−0.3 to 0 eV": 0.43, "0 to 0.3 eV": 0.32, "0 to 1.5 eV": 0.38}, "shares_at_the_fermi_level_percent": {"Hf 5d": 61, "In 5p": 21, "Au 5d": 8, "In 5s": 3, "the rest": 7}, "states_at_the_fermi_level_per_eV_per_atom_of_its_element": {"Hf 5d": 0.91, "Au 5d": 0.12, "In 5s": 0.024, "In 5p": 0.16}}, "structure": {"cell": {"a": 4.374, "c": 4.239}, "sites": [["Hf", "1a", 0, 0, 0], ["Au", "1c", 0.5, 0.5, 0], ["In", "2e", 0, 0.5, 0.5]], "relaxed_in": "r²SCAN", "starting_structure": "a calculated one from the Alexandria database"}, "ground_state": {"method": "r²SCAN", "program": "our DFT code", "energy_above_hull_meV_per_atom": 92, "magnetic_order": "none"}, "notes_on_the_results": {"notes": ["Within 1.5 eV of the Fermi level the density of states, per eV and atom and averaged over about 0.1 eV, is highest (0.74) at −1.25 eV. Within 1.5 eV of the Fermi level it is lowest (0.24) at +1.00 eV."]}, "run_times": {"this_property": ["Our DFT code, r²SCAN single point with density of states (4 atoms, 576 k-points, 3,600-point k-mesh for the density of states): 41 s on 4 vCPUs (Intel Xeon)."]}}